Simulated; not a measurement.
{"conductor": "Cu (fcc)", "grain_boundary": "asymmetric 8.9° tilt boundary about [111], (0 1 -1)/(1 5 -6)", "series": ["Asymmetric tilt boundaries about [111] in Cu (fcc)", "The asymmetric 8.9° tilt boundary about [111], (0 1 -1)/(1 5 -6) in cubic conductors"], "method_of_the_energies": "Plane-wave PAW DFT in our DFT code, at 0 K, without vibrations or spin–orbit coupling. The periodic cell has 293 atoms, and two boundaries about 17 Å apart, which an inversion makes alike. r²SCAN relaxed its atoms (to 0.015 eV/Å, on a coarser mesh, and without the program's test for saddles) and its third vector. The energies are single points on a mesh of 96 k-points in the whole zone, in 2 layers along the normal, with a Gaussian smearing of 0.15 eV extrapolated to none, and with the search for lower electronic states on. Those in PBEsol and RPBE are on r²SCAN's structures, scaled evenly to each method's own bulk volume. The plane waves fade out smoothly around 450 eV in r²SCAN, 450 eV in PBEsol and 450 eV in RPBE. The boundary's energy is the excess over the perfect crystal, strained as each grain is, on the same k-points in the plane, so that much of their error cancels.", "method_of_the_resistance": "Landauer transmission at zero bias between two semi-infinite perfect crystals, from plane-wave PAW DFT in our DFT code, in r²SCAN, PBEsol and LAK (the meta-GGA of Lebeda, Aschebrock and Kümmel), all on one structure. The junction's potential comes from a slab of 417 atoms, with about 15 Å or more of each crystal, k-points that span 38 Å or more, a Gaussian smearing of 0.1 eV and no search for lower electronic states. Each crystal's potential comes from a bulk run of its own. The plane waves fade out smoothly around 450 eV in r²SCAN, 360 eV in PBEsol and 570 eV in LAK. The conductance per area, G, is averaged over the electrons' energies at 300 K, with the atoms at rest, and is summed over 50 inequivalent k-points in r²SCAN, on a fixed mesh of 16×6. With G₁ and G₂ the perfect crystals' ballistic conductances, the specific resistance is 1/G − (1/G₁ + 1/G₂)/2, a formula that takes the arriving electrons' directions to be randomised. 1 fΩ m² is 10⁻¹⁵ Ω m². The junction is one boundary of the periodic cell, cut midway to the next on each side, and not relaxed again. The program's second, refined self-consistent run was left out.", "structure_found_by": "Learned potentials only proposed the structures. 2 independent searches, and one more from their best, made 1,537 trials on the learned NEP89 and PET-MAD-XS, many with annealing, that varied the grains' slide and the boundary's number of atoms. The learned PET-MAD ranked the best. r²SCAN relaxed 5 candidates, and this is the lowest that ended soundly, as the relaxation's mesh ranked them. No larger repeat was tried, and the search kept the boundary to a layer about 10 Å thick.", "tests": "These tests began from our usual meshes, which have a single layer of k-points along the normal. We tested one randomly drawn high-angle boundary in each of nine conductors, in r²SCAN. Grains about 1.7 times as thick changed the energy by at most 3%. Outside MoSi2, they changed the resistance by 4% in Cu and by under 2% in the rest. In six, 18 Å of each crystal in place of 11, and a finer sum over k-points, each changed the resistance by under 1%. MoSi2's changed by 7% with a longer slab and by 2% with a finer sum. Searches twice as long, from other seeds, changed the energy by at most 1.9% for eight boundaries in elemental metals and eight in compounds, but two of their resistances by 5 and 9%. For one boundary each in CoAl, RhAl, IrAl, NiSi and NiSi2, 22 Å of each crystal in place of 15 changed the resistance by at most 0.4%, though a crystal's potential had strayed by up to 0.5 eV. On 15 ordered grain boundaries in 11 conductors, 25 Å of each crystal in the slab changed the resistance by at most 0.5%. As a second code, SIESTA with TBtrans repeated 21 of our smaller general boundaries and faults in PBEsol, on the same structures and by the same formula. Of those, 9 had guests, and all were drawn at random. Our DFT code's whole resistance differed from SIESTA's by a median 0.9%, and by at most 19%.", "lab_check": "This method missed its lab check. As a share of what measured polycrystals show for each boundary crossed, which is itself uncertain by up to twofold, the median resistance of three to five clean general boundaries was about 110% in Al, 30% in Cu and 30% in Ni. Against less certain measurements it was about 110% in Ag, 50% in Au and 90% in Mo. In Zn the search gave too few boundaries to compare. Earlier studies by this method missed too, as real boundaries in bulk metals resisted more than the calculated ones. These energies haven't been compared with measurements.", "geometry": {"chosen": "As one of a series of tilts about [111], with unlike planes on the two sides.", "lower grain": {"plane": "(0 1 -1)", "along_x": "[-1 -1 -1]"}, "upper grain": {"plane": "(1 5 -6)", "along_x": "[-1 -1 -1]"}, "disorientation_deg": 8.9, "that_smallest_equivalent_rotation's_axis_from_the_boundary's_normal_deg": 90, "largest_strain_of_either_grain_in_the_plane_percent": 0.62, "r²SCAN_lattice_constants_A": [3.576, 3.576, 3.576]}, "doubts": ["Some of these results are doubtful; see the notes after them."], "energy_J_m2": {"r²SCAN": 0.54, "PBEsol": 0.56, "RPBE": 0.44}, "resistance": {"r²SCAN": {"specific_resistance_fOhm_m2": 0.0535, "conductance_per_fOhm_m2": 1.1, "perfect_crystal's_ballistic_conductance_per_fOhm_m2": {"lower grain": 1.17, "upper grain": 1.17}, "percent_of_channels_reflected": {"lower grain": 6.12, "upper grain": 5.65}, "percent_that_must_reflect_for_want_of_a_channel_at_the_same_wavevector_of_this_cell": {"lower grain": 2.0, "upper grain": 1.0}, "change_in_the_resistance_on_every_other_k_point_percent": -1.5}, "PBEsol": {"specific_resistance_fOhm_m2": 0.0541, "conductance_per_fOhm_m2": 1.102, "perfect_crystal's_ballistic_conductance_per_fOhm_m2": {"lower grain": 1.17, "upper grain": 1.17}, "percent_of_channels_reflected": {"lower grain": 6.17, "upper grain": 5.75}, "percent_that_must_reflect_for_want_of_a_channel_at_the_same_wavevector_of_this_cell": {"lower grain": 2.0, "upper grain": 1.0}, "change_in_the_resistance_on_every_other_k_point_percent": -2.4}, "LAK": {"specific_resistance_fOhm_m2": 0.0544, "conductance_per_fOhm_m2": 1.096, "perfect_crystal's_ballistic_conductance_per_fOhm_m2": {"lower grain": 1.17, "upper grain": 1.16}, "percent_of_channels_reflected": {"lower grain": 6.16, "upper grain": 5.75}, "percent_that_must_reflect_for_want_of_a_channel_at_the_same_wavevector_of_this_cell": {"lower grain": 2.0, "upper grain": 1.0}, "change_in_the_resistance_on_every_other_k_point_percent": 2.7}}, "its_range_across_methods_as_percent_of_their_mean": 1.6, "resistivity_that_one_such_boundary_across_a_line_every_10_nm_would_add_uOhm_cm": {"r²SCAN": 0.535, "PBEsol": 0.541, "LAK": 0.544}, "resistance_over_that_of_a_wall_that_scatters_every_electron_at_random": {"r²SCAN": 0.063, "PBEsol": 0.063, "LAK": 0.063}, "another_form_of_this_boundary": {"about": "In r²SCAN, the next form, as the relaxation's mesh ranked them.", "energy_J_m2": 0.54, "specific_resistance_fOhm_m2": 0.0533}, "the_boundary": {"about": "In r²SCAN, against the perfect crystal with as many atoms. An atom is disturbed if its dozen or so nearest neighbours lie, as a root mean square, over 0.25 Å from their places on either side.", "repeat's_area_A2": 100.1, "excess_volume_A3_per_A2": 0.16, "disturbed_atoms_per_nm2": 21.0, "thickness_of_their_layer_A": 8.8, "change_in_pairs_within_3.05_A_per_nm2": {"Cu–Cu": -4.0}, "shortest_distances_A": {"Cu–Cu": {"here": 2.29, "in_the_bulk": 2.53}}, "roomiest_hole's_distance_to_its_atoms_A": {"here": 1.97, "in_the_bulk": 1.79}}, "structure": {"repeat_in_the_plane_A": [[6.1932, 0.0, 0.0], [2.0644, 16.1562, 0.0]], "lower_crystal": {"fills_the_heights_below_A": -0.63, "vectors_A": [[-2.0644, 1.4687, 0.0], [-2.0644, -2.9375, 0.0], [2.0644, 0.7344, 1.2609]], "atoms_A": [["Cu", 4.129, 8.078, 0.0]]}, "atoms_between_A": [["Cu", 1.939, 5.075, -0.083], ["Cu", 4.012, 3.608, -0.061], ["Cu", 6.113, 2.162, -0.043], ["Cu", 6.115, 6.571, -0.023], ["Cu", 2.036, 0.721, -0.015], ["Cu", 4.129, 8.078, 0.0], ["Cu", 6.222, 15.435, 0.015], ["Cu", 2.142, 9.586, 0.023], ["Cu", 2.144, 13.994, 0.044], ["Cu", 4.246, 12.549, 0.061], ["Cu", 6.318, 11.081, 0.083], ["Cu", 6.068, 4.35, 1.191], ["Cu", 4.018, 5.826, 1.196], ["Cu", 2.012, 7.324, 1.2], ["Cu", 1.96, 2.89, 1.223], ["Cu", 6.223, 8.842, 1.244], ["Cu", 4.067, 1.439, 1.26], ["Cu", 4.235, 10.348, 1.277], ["Cu", 6.184, 0.0, 1.293], ["Cu", 4.176, 14.722, 1.317], ["Cu", 6.292, 13.275, 1.342], ["Cu", 2.191, 11.825, 1.354], ["Cu", 6.097, 6.58, 2.432], ["Cu", 1.938, 5.092, 2.433], ["Cu", 4.101, 8.084, 2.432], ["Cu", 2.121, 9.594, 2.465], ["Cu", 4.01, 3.623, 2.478], ["Cu", 6.105, 2.17, 2.522], ["Cu", 2.021, 0.727, 2.566], ["Cu", 6.205, 15.438, 2.603], ["Cu", 4.246, 12.574, 2.626], ["Cu", 2.132, 14.003, 2.63], ["Cu", 6.329, 11.11, 2.638], ["Cu", 1.978, 7.328, 3.643], ["Cu", 6.18, 8.843, 3.671], ["Cu", 4.004, 5.839, 3.672], ["Cu", 6.066, 4.368, 3.713], ["Cu", 4.217, 10.362, 3.717], ["Cu", 1.957, 2.909, 3.771], ["Cu", 4.058, 1.455, 3.832], ["Cu", 6.169, 0.015, 3.883], ["Cu", 4.161, 14.742, 3.914], ["Cu", 6.289, 13.294, 3.943], ["Cu", 2.203, 11.861, 3.953], ["Cu", 4.042, 8.084, 4.854], ["Cu", 2.05, 9.584, 4.865], ["Cu", 6.065, 6.591, 4.889], ["Cu", 1.929, 5.12, 4.937], ["Cu", 4.008, 3.658, 5.009], ["Cu", 6.101, 2.207, 5.081], ["Cu", 2.011, 0.764, 5.149], ["Cu", 6.189, 15.471, 5.207], ["Cu", 4.256, 12.629, 5.242], ["Cu", 2.12, 14.04, 5.249], ["Cu", 6.347, 11.165, 5.283], ["Cu", 6.076, 8.835, 6.066], ["Cu", 4.116, 10.352, 6.076], ["Cu", 1.917, 7.355, 6.088], ["Cu", 3.977, 5.888, 6.155], ["Cu", 6.058, 4.427, 6.232], ["Cu", 1.955, 2.975, 6.318], ["Cu", 4.053, 1.52, 6.404], ["Cu", 6.155, 0.08, 6.481], ["Cu", 4.144, 14.809, 6.535], ["Cu", 6.286, 13.359, 6.594], ["Cu", 2.242, 11.962, 6.652], ["Cu", 1.879, 9.629, 7.222], ["Cu", 3.943, 8.144, 7.278], ["Cu", 6.014, 6.667, 7.359], ["Cu", 1.908, 5.216, 7.446], ["Cu", 4.001, 3.759, 7.542], ["Cu", 6.098, 2.311, 7.638], ["Cu", 2.004, 0.865, 7.736], ["Cu", 6.173, 15.569, 7.829], ["Cu", 2.105, 14.156, 7.91], ["Cu", 4.276, 12.785, 7.966], ["Cu", 6.369, 11.335, 8.077], ["Cu", 3.923, 10.445, 8.363], ["Cu", 5.958, 8.948, 8.449], ["Cu", 1.85, 7.484, 8.544], ["Cu", 3.942, 6.022, 8.647], ["Cu", 6.041, 4.567, 8.755], ["Cu", 1.948, 3.122, 8.862], ["Cu", 4.049, 1.671, 8.972], ["Cu", 6.151, 0.234, 9.084], ["Cu", 4.137, 14.96, 9.203], ["Cu", 6.282, 13.529, 9.324], ["Cu", 2.271, 12.181, 9.438], ["Cu", 1.787, 9.813, 9.573], ["Cu", 3.892, 8.311, 9.706], ["Cu", 5.983, 6.839, 9.832], ["Cu", 1.888, 5.398, 9.956], ["Cu", 3.988, 3.948, 10.075], ["Cu", 6.092, 2.508, 10.195], ["Cu", 2.005, 1.072, 10.319], ["Cu", 6.181, 15.786, 10.455], ["Cu", 2.116, 14.381, 10.606], ["Cu", 3.961, 10.638, 10.641], ["Cu", 4.281, 13.015, 10.795], ["Cu", 5.973, 9.149, 10.829], ["Cu", 6.367, 11.567, 10.928], ["Cu", 1.85, 7.694, 10.996], ["Cu", 3.932, 6.24, 11.141], ["Cu", 6.029, 4.793, 11.279], ["Cu", 1.939, 3.359, 11.409], ["Cu", 4.048, 1.921, 11.543], ["Cu", 6.163, 0.499, 11.687], ["Cu", 4.162, 15.249, 11.857], ["Cu", 1.921, 10.032, 11.917], ["Cu", 6.306, 13.817, 12.031], ["Cu", 3.952, 8.565, 12.126], ["Cu", 2.249, 12.424, 12.21], ["Cu", 6.001, 7.096, 12.302], ["Cu", 1.885, 5.657, 12.471], ["Cu", 3.98, 4.218, 12.614], ["Cu", 6.089, 2.791, 12.759], ["Cu", 2.015, 1.375, 12.91], ["Cu", 4.17, 10.956, 12.916], ["Cu", 6.208, 16.107, 13.073], ["Cu", 6.103, 9.456, 13.191], ["Cu", 2.147, 14.7, 13.252], ["Cu", 1.913, 7.988, 13.438], ["Cu", 4.284, 13.318, 13.478], ["Cu", 3.949, 6.533, 13.628], ["Cu", 6.371, 11.871, 13.672], ["Cu", 6.027, 5.094, 13.809], ["Cu", 1.935, 3.67, 13.967], ["Cu", 4.054, 2.246, 14.123], ["Cu", 2.095, 10.393, 14.248], ["Cu", 6.184, 0.838, 14.289], ["Cu", 4.19, 15.598, 14.473], ["Cu", 4.055, 8.911, 14.516], ["Cu", 6.325, 14.179, 14.66], ["Cu", 6.045, 7.432, 14.749], ["Cu", 2.24, 12.77, 14.868], ["Cu", 1.891, 5.985, 14.988], ["Cu", 3.979, 4.549, 15.159], ["Cu", 4.267, 11.338, 15.265], ["Cu", 6.093, 3.135, 15.334], ["Cu", 2.028, 1.731, 15.505], ["Cu", 6.218, 9.849, 15.55], ["Cu", 4.167, 0.321, 15.679], ["Cu", 1.983, 8.356, 15.847], ["Cu", 2.171, 15.075, 15.862], ["Cu", 4.293, 13.677, 16.07], ["Cu", 3.973, 6.884, 16.091], ["Cu", 6.378, 12.238, 16.268], ["Cu", 6.03, 5.448, 16.346], ["Cu", 1.939, 4.028, 16.535], ["Cu", 2.18, 10.78, 16.622], ["Cu", 4.066, 2.613, 16.712], ["Cu", 6.203, 1.216, 16.892], ["Cu", 4.139, 9.294, 16.892]], "upper_crystal": {"fills_the_heights_above_A": 17.006, "vectors_A": [[-6.1932, 0.0, 0.0], [2.0644, -8.0781, 0.0], [2.0651, -1.4335, 0.2277]], "atoms_A": [["Cu", 0.01, 1.216, 16.892]]}}, "notes_on_the_results": {"doubts": ["Fewer than two of the independent searches ended on a form that r²SCAN puts within 0.03 J/m² of this one, so a lower one may well exist.", "A candidate that r²SCAN put 0.05 J/m² (9%) lower was set aside, since even a grain's middle had left the crystal's sites. That gain may come only from the cell's two boundaries meeting, but between thicker grains this one may spread further.", "Atoms in the middle between the two boundaries lie up to 0.3 Å from the crystal's sites, so the junction is strained where it meets the perfect crystals, and a longer cell may give other values."]}, "run_times": ["r²SCAN relaxation of the bulk, in our DFT code (1 atoms): 6 s on 16 vCPUs (AMD EPYC).", "r²SCAN relaxation of the two strained crystals, in our DFT code (1 atoms): 20 s on one H200.", "search for the boundary's low forms, on the learned potentials NEP89, PET-MAD-XS and PET-MAD, 3 runs: 2,314 to 2,428 s each on 32 vCPUs (AMD EPYC, Intel Xeon).", "r²SCAN relaxation of a form of the boundary, in our DFT code, 5 runs (270 to 293 atoms): 45 to 78 s each on one H100.", "r²SCAN single points of the grains' perfect crystals, in our DFT code (1 atoms): 27 s on 16 vCPUs (Intel Xeon).", "r²SCAN single point of the bicrystal, in our DFT code, 2 runs (270 to 293 atoms): 163 to 193 s each on one H100.", "r²SCAN single points of the grains' perfect crystals, in our DFT code (1 atoms): 14 s on one H100.", "PBEsol relaxation of the bulk, in our DFT code (1 atoms): 6 s on 16 vCPUs (AMD EPYC).", "PBEsol single point of the bicrystal, in our DFT code (293 atoms): 184 s on one H100.", "PBEsol single points of the grains' perfect crystals, in our DFT code (1 atoms): 12 s on one H100.", "RPBE relaxation of the bulk, in our DFT code (1 atoms): 6 s on 16 vCPUs (AMD EPYC).", "RPBE single point of the bicrystal, in our DFT code (293 atoms): 153 s on one H100.", "RPBE single points of the grains' perfect crystals, in our DFT code (1 atoms): 19 s on one H100.", "r²SCAN transmission in our DFT code, 2 runs (399 to 417 atoms): 226 to 266 s each on one H100.", "PBEsol transmission in our DFT code (417 atoms): 210 s on one H100.", "LAK transmission in our DFT code (417 atoms): 313 s on one H100."]}